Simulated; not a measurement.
{"formula": "GeSiS3", "space_group": "P2_1/c", "property": "infrared spectrum", "method": {"name": "r²SCAN+rVV10, from the harmonic vibrations at Γ and the Born charges, with the response to a field in r²SCAN", "program": "dft", "known_error": "In our tests of r²SCAN on 200 measured infrared and Raman lines of 41 crystals, half of the frequencies were within 1.6% and nine in ten within 7%, soft ones worst, but no intensity was compared with a measurement."}, "notes": ["By symmetry, the optical modes are 15Ag + 15Bg, seen in Raman spectra alone; and 14Au + 13Bu, seen in infrared spectra alone.", "Only a few kinds of bond are examined in naming a mode's motion, so it may also stretch others.", "The lines are at their harmonic, transverse frequencies. Stability away from Γ wasn't calculated. Intensities are areas, averaged over directions and for a mole of the formula as it's written. A relative one has the largest as 100, and is null where symmetry forbids the line. Brackets give the direction of the field that is absorbed. Only the main shares of the kinetic energy are given.", "The remaining notes are on the crystal's structure and ground state.", "The gap in r²SCAN+rVV10 is typically 20 to 30% too narrow, by our tests."], "caution": "Some of these results are doubtful; see the notes after them.", "values": {"infrared_active_lines": 27, "strongest_line_cm-1": 457, "its_intensity_km_per_mol": 496, "total_intensity_km_per_mol": 2197, "highest_polar_longitudinal_frequency_cm-1": 626, "lines": [{"frequency_cm-1": 55, "symmetry": "Au (∥ b)", "relative_intensity": 0, "raman_active": false, "kinetic_energy": "Ge 67%, S 31%"}, {"frequency_cm-1": 58, "symmetry": "Bg", "relative_intensity": null, "raman_active": true, "kinetic_energy": "Ge 85%"}, {"frequency_cm-1": 65, "symmetry": "Ag", "relative_intensity": null, "raman_active": true, "kinetic_energy": "Ge 52%, S 36%"}, {"frequency_cm-1": 66, "symmetry": "Au (∥ b)", "relative_intensity": 0, "raman_active": false, "kinetic_energy": "Ge 66%, S 33%"}, {"frequency_cm-1": 75, "symmetry": "Ag", "relative_intensity": null, "raman_active": true, "kinetic_energy": "S 55%, Ge 32%"}, {"frequency_cm-1": 81, "symmetry": "Bu (⊥ b)", "relative_intensity": 10, "raman_active": false, "kinetic_energy": "S 47%, Ge 40%"}, {"frequency_cm-1": 82, "symmetry": "Ag", "relative_intensity": null, "raman_active": true, "kinetic_energy": "Ge 63%, S 32%"}, {"frequency_cm-1": 92, "symmetry": "Bg", "relative_intensity": null, "raman_active": true, "kinetic_energy": "Ge 66%, S 34%"}, {"frequency_cm-1": 98, "symmetry": "Bu (⊥ b)", "relative_intensity": 0, "raman_active": false, "kinetic_energy": "Ge 51%, S 47%"}, {"frequency_cm-1": 102, "symmetry": "Bg", "relative_intensity": null, "raman_active": true, "kinetic_energy": "S 64%, Ge 24%"}, {"frequency_cm-1": 107, "symmetry": "Au (∥ b)", "relative_intensity": 9, "raman_active": false, "kinetic_energy": "S 49%, Ge 47%"}, {"frequency_cm-1": 109, "symmetry": "Ag", "relative_intensity": null, "raman_active": true, "kinetic_energy": "S 68%, Ge 19%"}, {"frequency_cm-1": 122, "symmetry": "Bg", "relative_intensity": null, "raman_active": true, "kinetic_energy": "S 49%, Ge 45%"}, {"frequency_cm-1": 126, "symmetry": "Ag", "relative_intensity": null, "raman_active": true, "kinetic_energy": "Ge 53%, S 33%"}, {"frequency_cm-1": 127, "symmetry": "Bu (⊥ b)", "relative_intensity": 2, "raman_active": false, "kinetic_energy": "S 62%, Ge 24%"}, {"frequency_cm-1": 131, "symmetry": "Ag", "relative_intensity": null, "raman_active": true, "kinetic_energy": "S 66%, Ge 21%"}, {"frequency_cm-1": 135, "symmetry": "Bu (⊥ b)", "relative_intensity": 2, "raman_active": false, "kinetic_energy": "S 53%, Ge 39%"}, {"frequency_cm-1": 142, "symmetry": "Au (∥ b)", "relative_intensity": 11, "raman_active": false, "kinetic_energy": "S 90%"}, {"frequency_cm-1": 151, "symmetry": "Bg", "relative_intensity": null, "raman_active": true, "kinetic_energy": "S 79%, Ge 16%"}, {"frequency_cm-1": 158, "symmetry": "Ag", "relative_intensity": null, "raman_active": true, "kinetic_energy": "S 76%"}, {"frequency_cm-1": 165, "symmetry": "Bu (⊥ b)", "relative_intensity": 16, "raman_active": false, "kinetic_energy": "S 71%, Ge 19%"}, {"frequency_cm-1": 172, "symmetry": "Bg", "relative_intensity": null, "raman_active": true, "kinetic_energy": "S 59%, Si 32%"}, {"frequency_cm-1": 175, "symmetry": "Au (∥ b)", "relative_intensity": 3, "raman_active": false, "kinetic_energy": "S 74%, Si 19%"}, {"frequency_cm-1": 176, "symmetry": "Ag", "relative_intensity": null, "raman_active": true, "kinetic_energy": "S 68%, Si 22%"}, {"frequency_cm-1": 186, "symmetry": "Bg", "relative_intensity": null, "raman_active": true, "kinetic_energy": "S 88%"}, {"frequency_cm-1": 188, "symmetry": "Au (∥ b)", "relative_intensity": 1, "raman_active": false, "kinetic_energy": "S 61%, Si 24%, Ge 15%"}, {"frequency_cm-1": 201, "symmetry": "Bu (⊥ b)", "relative_intensity": 4, "raman_active": false, "kinetic_energy": "S 63%, Si 30%"}, {"frequency_cm-1": 214, "symmetry": "Bg", "relative_intensity": null, "raman_active": true, "kinetic_energy": "S 65%, Si 18%, Ge 17%"}, {"frequency_cm-1": 222, "symmetry": "Au (∥ b)", "relative_intensity": 8, "raman_active": false, "kinetic_energy": "S 68%, Ge 18%"}, {"frequency_cm-1": 224, "symmetry": "Ag", "relative_intensity": null, "raman_active": true, "kinetic_energy": "S 91%"}, {"frequency_cm-1": 227, "symmetry": "Bu (⊥ b)", "relative_intensity": 25, "raman_active": false, "kinetic_energy": "S 86%"}, {"frequency_cm-1": 270, "symmetry": "Au (∥ b)", "relative_intensity": 5, "raman_active": false, "kinetic_energy": "S 78%, Si 15%"}, {"frequency_cm-1": 273, "symmetry": "Ag", "relative_intensity": null, "raman_active": true, "kinetic_energy": "S 84%"}, {"frequency_cm-1": 273, "symmetry": "Bu (⊥ b)", "relative_intensity": 18, "raman_active": false, "kinetic_energy": "S 80%, Ge 15%"}, {"frequency_cm-1": 276, "symmetry": "Bg", "relative_intensity": null, "raman_active": true, "kinetic_energy": "S 78%"}, {"frequency_cm-1": 283, "symmetry": "Au (∥ b)", "relative_intensity": 20, "raman_active": false, "kinetic_energy": "S 87%"}, {"frequency_cm-1": 285, "symmetry": "Bg", "relative_intensity": null, "raman_active": true, "kinetic_energy": "S 86%"}, {"frequency_cm-1": 306, "symmetry": "Ag", "relative_intensity": null, "raman_active": true, "kinetic_energy": "S 77%, Ge 20%"}, {"frequency_cm-1": 312, "symmetry": "Au (∥ b)", "relative_intensity": 2, "raman_active": false, "kinetic_energy": "S 76%, Ge 22%"}, {"frequency_cm-1": 320, "symmetry": "Bg", "relative_intensity": null, "raman_active": true, "kinetic_energy": "S 79%, Ge 18%"}, {"frequency_cm-1": 323, "symmetry": "Bu (⊥ b)", "relative_intensity": 11, "raman_active": false, "kinetic_energy": "S 78%, Ge 21%"}, {"frequency_cm-1": 392, "symmetry": "Bu (⊥ b)", "relative_intensity": 2, "raman_active": false, "kinetic_energy": "S 98%"}, {"frequency_cm-1": 403, "symmetry": "Bg", "relative_intensity": null, "raman_active": true, "kinetic_energy": "S 98%", "motion": "stretches Si–S"}, {"frequency_cm-1": 404, "symmetry": "Ag", "relative_intensity": null, "raman_active": true, "kinetic_energy": "S 99%"}, {"frequency_cm-1": 410, "symmetry": "Au (∥ b)", "relative_intensity": 1, "raman_active": false, "kinetic_energy": "S 99%", "motion": "stretches Si–S"}, {"frequency_cm-1": 456, "symmetry": "Ag", "relative_intensity": null, "raman_active": true, "kinetic_energy": "Si 52%, S 48%", "motion": "stretches Si–S"}, {"frequency_cm-1": 457, "symmetry": "Bu (⊥ b)", "relative_intensity": 100, "raman_active": false, "kinetic_energy": "Si 52%, S 48%", "motion": "stretches Si–S"}, {"frequency_cm-1": 486, "symmetry": "Au (∥ b)", "relative_intensity": 80, "raman_active": false, "kinetic_energy": "Si 61%, S 38%", "motion": "stretches Si–S"}, {"frequency_cm-1": 503, "symmetry": "Bg", "relative_intensity": null, "raman_active": true, "kinetic_energy": "Si 63%, S 37%", "motion": "stretches Si–S"}, {"frequency_cm-1": 505, "symmetry": "Ag", "relative_intensity": null, "raman_active": true, "kinetic_energy": "Si 63%, S 36%", "motion": "stretches Si–S"}, {"frequency_cm-1": 512, "symmetry": "Bg", "relative_intensity": null, "raman_active": true, "kinetic_energy": "Si 66%, S 34%", "motion": "stretches Si–S"}, {"frequency_cm-1": 513, "symmetry": "Bu (⊥ b)", "relative_intensity": 6, "raman_active": false, "kinetic_energy": "Si 60%, S 40%", "motion": "stretches Si–S"}, {"frequency_cm-1": 513, "symmetry": "Au (∥ b)", "relative_intensity": 11, "raman_active": false, "kinetic_energy": "Si 73%, S 27%", "motion": "stretches Si–S"}, {"frequency_cm-1": 534, "symmetry": "Au (∥ b)", "relative_intensity": 32, "raman_active": false, "kinetic_energy": "Si 60%, S 40%", "motion": "stretches Si–S"}, {"frequency_cm-1": 559, "symmetry": "Bg", "relative_intensity": null, "raman_active": true, "kinetic_energy": "Si 60%, S 40%", "motion": "stretches Si–S"}, {"frequency_cm-1": 604, "symmetry": "Ag", "relative_intensity": null, "raman_active": true, "kinetic_energy": "Si 68%, S 31%", "motion": "stretches Si–S"}, {"frequency_cm-1": 604, "symmetry": "Bu (⊥ b)", "relative_intensity": 59, "raman_active": false, "kinetic_energy": "Si 69%, S 31%", "motion": "stretches Si–S"}]}, "structure": {"cell": {"a": 7.05, "b": 10.491, "c": 6.562, "beta": 107.14}, "sites": [["Ge", "4e", 0.1244, 0.0429, 0.2774], ["Si", "4e", 0.3083, 0.7245, 0.4861], ["S", "4e", 0.0492, 0.664, 0.9], ["S", "4e", 0.2169, 0.5296, 0.4398], ["S", "4e", 0.5084, 0.7355, 0.8039]], "relaxed_in": "r²SCAN+rVV10", "starting_structure": "a calculated one from the Alexandria database"}, "ground_state": {"method": "r²SCAN+rVV10", "program": "dft", "energy_above_hull_meV_per_atom": 26, "magnetic_order": "none"}, "notes_on_the_results": {"notes": ["The second strongest line, at 486 cm⁻¹, is 80% as strong as the strongest, so a small error could make them change places.", "The Born charges, as means over directions and each element's atoms, are 2.51 for Ge, 2.81 for Si and −1.77 for S. A line's dipole needn't follow from the mean Born charges, since their principal values run from 1.57 to 3.24 for Ge, from 2.29 to 3.36 for Si and from −3.21 to −0.84 for S."]}, "run_times": {"this_property": ["r²SCAN+rVV10 finite-difference Γ-point phonons with their ground state (20 atoms, 32 k-points): 2.1 min on 16 vCPUs (AMD EPYC).", "r²SCAN DFPT permittivity and Born charges with their ground state (20 atoms, 32 k-points, further k-points of its own for the field's response): 4 s on one H100 GPU.", "Together these used 33 vCPU-minutes and 4 s of an H100."]}}